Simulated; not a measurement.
{"formula": "Ca2InOsO6", "space_group": "P2_1/c", "property": "band gap and magnetic moments under pressure", "method": {"name": "r²SCAN, from cells of slightly less and more volume with the shape and atoms relaxed, at 0 K", "program": "dft", "known_error": "In our tests of r²SCAN on nine mostly stiff crystals without moments, the gap's dE/d ln V was on average 1.0 eV from the measured one and its dE/dP 7 meV per GPa, though a soft crystal's error per GPa can be many times that, and those tests say nothing of a magnet's slopes."}, "notes": ["The slopes leave out spin–orbit coupling, which can change them.", "The remaining notes are on the crystal's structure and ground state.", "With spin–orbit coupling a gap in r²SCAN is usually too narrow, so it needn't be nearer the real one than the gap without.", "The magnetic orders were compared without spin–orbit coupling, which is strong on Os, and can change which is lowest.", "r²SCAN can choose the wrong magnetic order, or give one to a crystal that really has none."], "caution": "Some of these results are doubtful; see the notes after them.", "structure": {"cell": {"a": 5.476, "b": 5.691, "c": 9.564, "beta": 124.81}, "sites": [["Ca", "4e", 0.2646, 0.0584, 0.7487], ["In", "2a", 0, 0, 0], ["Os", "2d", 0.5, 0, 0.5], ["O", "4e", 0.1559, 0.0402, 0.2623], ["O", "4e", 0.2607, 0.6887, 0.0523], ["O", "4e", 0.376, 0.2128, 0.0588]], "relaxed_in": "r²SCAN", "starting_structure": "a calculated one from the Materials Project"}, "values": {"gap_slope_with_pressure_meV_per_GPa": 3.1, "gap_slope_with_log_volume_eV": -0.52, "least_direct_gap_slope_with_log_volume_eV": -0.54, "log_moment_slope_with_log_volume": 0.06, "hydrostatic_bulk_modulus_GPa": 166}, "ground_state": {"method": "r²SCAN", "program": "dft", "energy_above_hull_meV_per_atom": 0, "band_gap_eV": 1.17, "band_gap_with_spin_orbit_eV": 1.05, "magnetic_order": "antiferromagnetic"}, "notes_on_the_results": {"notes": ["With 2% less and more volume (steps of 0.02 in ln V), and the shape and atoms relaxed, in the same magnetic order, the pressure changes by +3.46 and −3.17 GPa, which is a bulk modulus of 166 GPa. Each 1% of volume changes a by 0.37%, b by 0.26% and c by 0.36%, and the angles too.", "The r²SCAN gap changes by +9 meV when squeezed and by −12 meV when stretched, so dE/d ln V is −0.52 eV and dE/dP is 3.1 meV per GPa.", "The least direct gap changes by +9 meV when squeezed and by −12 meV when stretched, so its dE/d ln V is −0.54 eV and its dE/dP is 3.3 meV per GPa.", "The integral of the spin density's size, which is 0.30 μB per atom, changes by −0.13% when squeezed and by +0.12% when stretched, so d ln m/d ln V is 0.06.", "A slope of under 1 eV in the volume is within the method's error, so even its sign is unsure.", "The remaining notes are on the crystal's structure and ground state.", "The ground state's band edges weren't searched for again with spin–orbit coupling, so its gap with that may be too wide.", "Without a U, the gap in r²SCAN of a compound with moments on an open d shell can be several times too narrow."]}, "run_times": {"this_property": ["r²SCAN relaxation in a fixed cell, 9 runs (40 atoms, 96 k-points, spin-polarised): from 64 s (1 step) to 2.4 min (4 steps) on 16 vCPUs (AMD EPYC), summing to 16 min.", "r²SCAN single point with band energies, 3 runs (40 atoms, 96 k-points, bands at 55 k-points, spin-polarised): 82 s to 1.7 min each on 16 vCPUs (AMD EPYC), summing to 4.6 min.", "Together these used 5.4 vCPU-hours."]}}